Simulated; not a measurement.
{"formula": "YbMg", "space_group": "Pm-3m", "property": "Bader charges", "method": {"name": "r²SCAN, with Bader's analysis of the density", "program": "our DFT code", "known_error": "In our tests on over 100 crystals, our DFT code's and VASP's mean charges of an element differed by 0.01 e in the median, and by about 0.3 e at most, in perchlorates, where our DFT code's match a calculation with all the electrons."}, "notes": ["A Bader charge is not an oxidation state: in a salt it's usually smaller, and in an alloy it also counts how the atoms share the space.", "Our own script averages the atoms' charges, and gives any maximum of the density on a bond between two like atoms of a non-metal or metalloid to those atoms.", "Electrons between the atoms, as in an electride, count as an atom's unless the density has a maximum there.", "The values leave out spin–orbit coupling.", "The remaining notes are on the crystal's structure and ground state.", "r²SCAN binds trivalent Yb too weakly, by about 0.6 eV for each Yb atom beyond its usual error, and divalent YbCl₂ by 0.4, in our tests against measurement. It also puts Yb's filled 4f levels too high, which narrows the gap of a compound of divalent Yb or closes it."], "caution": "The crystal's structure or ground state is in some doubt; see the notes after the results.", "values": {"mean_charges_e": {"Yb": 0.83, "Mg": -0.83}, "mean_basin_volumes_Å3": {"Yb": 24.6, "Mg": 32.8}}, "structure": {"cell": {"a": 3.857}, "sites": [["Yb", "1a", 0, 0, 0], ["Mg", "1b", 0.5, 0.5, 0.5]], "relaxed_in": "r²SCAN", "starting_structure": "a calculated one from the Alexandria database"}, "ground_state": {"method": "r²SCAN", "program": "our DFT code", "energy_above_hull_meV_per_atom": 2, "magnetic_order": "none"}, "notes_on_the_results": {"notes": ["The remaining notes are on the crystal's structure and ground state.", "Spin–orbit coupling takes the ground state's density of states at the Fermi level from 1.16 to 2.03 per eV per atom. So large a change may come from a sharp peak, and is then unreliable."]}, "run_times": {"this_property": ["Our DFT code, r²SCAN single point with Bader charges (2 atoms, 3,456 k-points): 8 s on 4 vCPUs (Intel Xeon)."]}}